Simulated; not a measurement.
{"formula": "Cu2InAlSe3S", "space_group": "P1", "property": "Seebeck coefficient against doping and temperature", "of": {"carriers": "holes"}, "method": {"name": "Boltzmann equation at a constant relaxation time, on HSE06's bands with spin–orbit coupling, as our own script fitted them to its levels and r²SCAN's", "program": "The DFT code and BoltzTraP2 26.3.1", "known_error": "In our tests on 16 doped crystals with gaps under 1 eV in r²SCAN, it missed 66 measured coefficients by 20 μV/K in the median, and nine in ten by under 70."}, "notes": ["BoltzTraP2 interpolated the bands from 682 k-points that symmetry leaves distinct, and misses further points near the edges by about 1 meV.", "Each mass is that of one parabolic band with as many holes and the same conductivity or Seebeck coefficient.", "The values without an axis are for grains of all orientations side by side. In so low a symmetry the axes are the conductivity's principal ones, which are found anew at each doping and temperature.", "While one sign of carrier conducts, the coefficient depends on how the relaxation time changes with energy, and not on its length. The second set of values has scattering in proportion to the density of states, which in doped crystals missed measurements by more, nearly always falling short, and sometimes had the wrong sign.", "Doping only moves the Fermi level in the static crystal's bands, which is crude at 10²¹ per cm³. Phonon drag and polarons are left out, and whether the crystal can be so doped or so heated isn't calculated.", "The remaining notes are on the crystal's structure and ground state.", "r²SCAN puts Cu's and Ag's filled d levels too high, so such a compound's gap is typically 0.6 to 1.1 eV too narrow, and can close."], "caution": "Some of these results are doubtful; see the notes after them.", "values": {"net_doping_per_cm3": [1e+18, 1e+19, 1e+20, 1e+21], "seebeck_coefficient_microvolt_per_K": {"300 K": [536, 343, 179, 72], "600 K": [672, 474, 285, 128], "900 K": [740, 542, 347, 169]}, "seebeck_coefficient_with_scattering_by_density_of_states_microvolt_per_K": {"300 K": [419, 230, 94, 28], "600 K": [559, 363, 183, 58], "900 K": [635, 440, 249, 91]}, "seebeck_coefficient_by_axis_microvolt_per_K": {"best conducting": {"300 K": [514, 322, 164, 65], "600 K": [652, 455, 268, 120], "900 K": [725, 527, 333, 161]}, "second": {"300 K": [555, 361, 187, 71], "600 K": [677, 480, 288, 129], "900 K": [742, 544, 348, 170]}, "third": {"300 K": [571, 376, 204, 82], "600 K": [703, 505, 312, 140], "900 K": [761, 563, 366, 178]}}, "conductivity_over_relaxation_time_1e18_per_ohm_m_s": {"300 K": [0.033, 0.33, 3.1, 28], "600 K": [0.029, 0.29, 2.9, 26], "900 K": [0.026, 0.26, 2.6, 23]}, "conductivity_over_relaxation_time_by_axis_1e18_per_ohm_m_s": {"best conducting": {"300 K": [0.054, 0.53, 4.5, 34], "600 K": [0.04, 0.4, 3.8, 31], "900 K": [0.033, 0.33, 3.2, 27]}, "second": {"300 K": [0.028, 0.28, 2.9, 27], "600 K": [0.027, 0.27, 2.7, 25], "900 K": [0.025, 0.24, 2.4, 22]}, "third": {"300 K": [0.018, 0.18, 1.9, 23], "600 K": [0.02, 0.2, 2.1, 22], "900 K": [0.02, 0.2, 2.0, 20]}}, "undoped_seebeck_coefficient_microvolt_per_K": {"900 K": -592}, "undoped_seebeck_coefficient_with_scattering_by_density_of_states_microvolt_per_K": {"900 K": -853}, "undoped_seebeck_coefficient_by_axis_microvolt_per_K": {"best conducting": {"900 K": -584}, "second": {"900 K": -599}, "third": {"900 K": -594}}, "undoped_conductivity_over_relaxation_time_1e18_per_ohm_m_s": {"900 K": 0.0004}, "undoped_conductivity_over_relaxation_time_by_axis_1e18_per_ohm_m_s": {"best conducting": {"900 K": 0.00043}, "second": {"900 K": 0.00041}, "third": {"900 K": 0.00037}}, "undoped_carriers_of_each_sign_per_cm3": {"900 K": 2400000000000000.0}, "fermi_level_below_the_valence_band_top_eV": {"300 K": [-0.08, -0.02, 0.05, 0.2], "600 K": [-0.25, -0.13, 0.0, 0.17], "900 K": [-0.44, -0.26, -0.08, 0.14]}, "conductivity_mass_in_electron_masses": {"300 K": [0.84, 0.85, 0.91, 1.0], "600 K": [0.96, 0.96, 0.98, 1.1], "900 K": [1.1, 1.1, 1.1, 1.2]}, "seebeck_mass_in_electron_masses": {"300 K": [1.4, 1.4, 1.7, 2.5], "600 K": [2.0, 2.0, 2.1, 2.5], "900 K": [2.2, 2.3, 2.3, 2.4]}, "highest_power_factor_over_relaxation_time_1e10_W_per_m_K2_s": {"300 K": 14, "600 K": 43, "900 K": 66}, "doping_at_that_power_factor_per_cm3": {"300 K": 9e+20, "600 K": 1e+21, "900 K": 1e+21}, "seebeck_coefficient_at_that_power_factor_microvolt_per_K": {"300 K": 77, "600 K": 128, "900 K": 169}, "with_a_coefficient_of_at_least_100_microvolt_per_K": {"highest_power_factor_over_relaxation_time_1e10_W_per_m_K2_s": {"300 K": 14}, "doping_at_that_power_factor_per_cm3": {"300 K": 5e+20}, "seebeck_coefficient_at_that_power_factor_microvolt_per_K": {"300 K": 101}}, "gap_of_these_bands_eV": 1.55}, "structure": {"cell": {"a": 5.62, "b": 5.626, "c": 6.855, "alpha": 113.94, "beta": 113.94, "gamma": 90.16}, "sites": [["Cu", "1a", 0, 0, 0], ["Cu", "1a", 0.2374, 0.7029, 0.472], ["In", "1a", 0.7251, 0.2295, 0.4848], ["Al", "1a", 0.4758, 0.473, 0.9921], ["Se", "1a", 0.1289, 0.624, 0.7517], ["Se", "1a", 0.5946, 0.0918, 0.7514], ["Se", "1a", 0.8626, 0.8275, 0.2236], ["S", "1a", 0.3441, 0.3604, 0.2231]], "relaxed_in": "r²SCAN", "starting_structure": "a calculated one from the Open Quantum Materials Database"}, "ground_state": {"method": "r²SCAN", "program": "dft", "energy_above_hull_meV_per_atom": 24, "magnetic_order": "none"}, "notes_on_the_results": {"notes": ["The bands are r²SCAN's, corrected by a fit to HSE06's own levels at 56 k-points. Near the edges the fit misses a point that is left out of it by about 8 meV, on average.", "The bands have a gap of 1.55 eV, against a gap of 0.79 eV in r²SCAN with spin–orbit coupling.", "Within 0.3 eV of their top, the valence bands have maxima at Γ (one valley), at Γ (one valley, 0.04 eV lower) and at Γ (one valley, in one spin–orbit branch, 0.18 eV lower). Where the coupling parts the spins, a valley that is named for a point may lie beside it.", "The undoped values hang on the gap, and the coefficient above all on the assumption that electrons and holes have the same relaxation time. At 900 K they hold only for a perfect crystal, since a real one's defects can outnumber so few carriers. At 900 K the coefficient can be tens of μV/K off, since the sums count no state over 18 kT from the Fermi level. At 300 and 600 K the gap is too wide for the sums to give them.", "The highest power factor is sought among the dopings of 10¹⁷ to 10²¹ per cm³ that give the coefficient the carriers' own sign, and leave the Fermi level within 0.5 eV of the gap. At 600 and 900 K it is still rising at one of those limits. At 300 K its coefficient is under 100 μV/K in size, so the carriers' own conduction of heat would leave a poor thermoelectric."]}, "run_times": {"this_property": ["r²SCAN+SOC single point with band energies, 10 runs (8 atoms, 120 k-points): from 33 s (bands at 14 k-points) to 61 s (bands at 115 k-points) on 16 vCPUs (AMD EPYC), summing to 8.2 min.", "Gaussian-process model of a hybrid's correction to the bands, 4 runs: 5 to 7 s each on 4 vCPUs (AMD EPYC), summing to 23 s.", "HSE06+SOC single point with band energies, 3 runs (8 atoms, 3×3×3 k-mesh, light settings): from 2.4 min (bands at 12 k-points) to 3.8 min (bands at 18 k-points) on 16 vCPUs (AMD EPYC), summing to 9.3 min.", "BoltzTraP2, band interpolation and Boltzmann transport (8 atoms, 10 bands, 682 irreducible k-points): 14 s on 4 vCPUs (AMD EPYC).", "BoltzTraP2, band interpolation and search for valleys (8 atoms, 10 bands, 682 irreducible k-points): 10 s on 4 vCPUs (AMD EPYC).", "Together these used 4.7 vCPU-hours."]}}